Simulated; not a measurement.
{"formula": "Hf3NiAl3Si2", "space_group": "P-62m", "property": "orbital make-up of the electronic states", "method": {"name": "r²SCAN, with Löwdin's projections of the states", "program": "our DFT code", "known_error": "In our tests on 61 crystals, our DFT code and VASP agreed within 0.05 eV on a centre and 1 point on a share nine times in ten, but another choice of orbitals often changes a share by 10 to 60% of itself, and typically moves a centre by 0.1 eV, or by 0.3 for an early metal's d and 0.7 for a metal's p."}, "notes": ["Our DFT code projects the states on free atoms' orbitals, made orthogonal by Löwdin's method, and our own script averages over energy, so counts and shares are approximate.", "A shell's centre is the mean energy of the middle 80% of its filled states, over all its element's atoms, and its marks are the means around their 10% and 90% points. Its count includes its share of the bonds, so a formally empty shell has one too.", "Energies are from the Fermi level, and states are counted down to −12 eV, or −17 for Hf 5d, Al 3p and Si 3p. A shell may have gaps between its marks, so its centre is a mean and needn't be a level. Weight in a distant band can pull a mark far out, and the centre too.", "Densities of states are of both spins, and are converged to about 5%, except beside narrow peaks and in dips. Those at the Fermi level are averaged over about 0.1 eV, so beside a steep edge they take in its tail.", "The rest of the states lies in shells that aren't named, such as most elements' outer s, or in no orbital, as between the atoms. Most metals' empty p shells aren't projected on, so their neighbours' counts and shares take in part of that weight.", "These states are calculated without spin–orbit coupling, which would split Hf 5d."], "values": {"filled_shells": {"Hf 5d": {"electrons_per_atom": 3.3, "centre_eV": -2.73, "lower_mark_eV": -6.9, "upper_mark_eV": -0.3}, "Ni 3d": {"electrons_per_atom": 8.9, "centre_eV": -2.63, "lower_mark_eV": -3.7, "upper_mark_eV": -1.2}, "Al 3p": {"electrons_per_atom": 2.3, "centre_eV": -4.14, "lower_mark_eV": -8.8, "upper_mark_eV": -1.0}, "Si 3p": {"electrons_per_atom": 3.0, "centre_eV": -3.84, "lower_mark_eV": -6.9, "upper_mark_eV": -1.7}}, "states_at_the_fermi_level_per_eV_per_atom": 0.5, "mean_states_per_eV_per_atom_in_ranges_from_the_fermi_level": {"−1.5 to 0 eV": 0.41, "−0.3 to 0 eV": 0.74, "0 to 0.3 eV": 0.37, "0 to 1.5 eV": 0.41}, "shares_at_the_fermi_level_percent": {"Hf 5d": 61, "Ni 3d": 13, "Al 3p": 10, "Si 3p": 5, "the rest": 11}, "states_at_the_fermi_level_per_eV_per_atom_of_its_element": {"Hf 5d": 0.91, "Ni 3d": 0.57, "Al 3p": 0.15, "Si 3p": 0.1}}, "structure": {"cell": {"a": 6.628, "c": 3.773}, "sites": [["Hf", "3f", 0.3974, 0, 0], ["Ni", "1a", 0, 0, 0], ["Al", "3g", 0.76, 0, 0.5], ["Si", "2d", "1/3", "2/3", 0.5]], "relaxed_in": "r²SCAN", "starting_structure": "a calculated one from the Alexandria database"}, "ground_state": {"method": "r²SCAN", "program": "our DFT code", "energy_above_hull_meV_per_atom": 50, "magnetic_order": "none"}, "notes_on_the_results": {"notes": ["Within 1.5 eV of the Fermi level the density of states, per eV and atom and averaged over about 0.1 eV, is highest (0.81) at −0.20 eV. It stays above half of that from −0.58 to +0.13 eV. Within 1.5 eV of the Fermi level it is lowest (0.21) at −1.30 eV."]}, "run_times": {"this_property": ["Our DFT code, r²SCAN single point with density of states (9 atoms, 360 k-points, 2,448-point k-mesh for the density of states): 23 s on 16 vCPUs (AMD EPYC)."]}}